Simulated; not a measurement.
{"formula": "AlCrF5", "space_group": "Immm", "property": "magnetic ordering temperature, exchange couplings and magnons", "method": {"name": "r²SCAN+U (U = 1 eV on Cr) fit to collinear orders' energies, with a classical Monte Carlo", "program": "The DFT code and UppASD 6.0.2", "known_error": "On oxides and fluorides with a U it was mostly too low, and came within a quarter of the measured ordering temperature for 7 of 9 in our first test but only 1 of 11 in a second, where it gave 0.1 to 2 times the measured one, and it was far too high for a ferromagnetic iodide."}, "notes": ["These values belong to the calculated collinear order, which may well not be the real one, and another order would have others.", "The couplings are from the energies of collinear orders, with the relaxed crystal held. 20 runs were made, in cells of up to 28 atoms. The k-meshes have 30 to 80 points.", "The Curie–Weiss temperature is much rougher than an ordering temperature, and can have the wrong sign where couplings compete.", "A coupling's neighbours are the number of such pairs that an atom of its first site has, on average.", "With the same couplings, quantum spins S would have mean-field and Curie–Weiss temperatures (S + 1)/S times as large as these classical ones.", "With a U the couplings and magnons may still be too strong. Classical spins order too low, which can hide that in the temperature.", "The remaining notes are on the crystal's structure and ground state.", "In our tests on five chlorides and bromides, the gap in r²SCAN with a U was up to 1.5 eV too narrow. We have tested no fluoride, whose gap may be several eV too narrow.", "r²SCAN+U can choose the wrong magnetic order, or give one to a crystal that really has none."], "caution": "The crystal's structure or ground state is in some doubt; see the notes after the results.", "values": {"curie_temperature_K": 2.6, "mean_field_temperature_K": 5.1, "curie_weiss_temperature_K": 5.1, "model_keeps_the_order": true, "magnon_bandwidth_meV": 1.2, "spin_wave_stiffness_meV_Å2": 0.99, "exchange_stiffness_pJ_per_m": 0.02, "mean_spins_with_what_they_induce_μB": {"Cr": 4.0}, "chief_couplings": [{"pair": "Cr–Cr", "distance_Å": 3.61, "neighbours": 2, "J_meV": 0.52}, {"pair": "Cr–Cr", "distance_Å": 5.18, "neighbours": 8, "J_meV": 0.04}, {"pair": "Cr–Cr", "distance_Å": 6.21, "neighbours": 2, "J_meV": -0.04}, {"pair": "Cr–Cr", "distance_Å": 7.19, "neighbours": 4, "J_meV": 0.0}, {"pair": "Cr–Cr", "distance_Å": 7.22, "neighbours": 2, "J_meV": -0.01}, {"pair": "Cr–Cr", "distance_Å": 7.28, "neighbours": 8, "J_meV": 0.0}]}, "measured": ["Measured on CrAlF5 (phase not stated): Curie-Weiss temperature -3 K (magnetic susceptibility)."], "structure": {"cell": {"a": 3.611, "b": 6.213, "c": 7.468}, "sites": [["Al", "2a", 0, 0, 0], ["Cr", "2c", 0.5, 0.5, 0], ["F", "2b", 0, 0.5, 0.5], ["F", "4g", 0, 0.291, 0], ["F", "4i", 0, 0, 0.2393]], "relaxed_in": "r²SCAN+U (U = 1 eV on Cr)", "starting_structure": "a calculated one from the Materials Project"}, "ground_state": {"method": "r²SCAN+U", "program": "dft", "energy_above_hull_meV_per_atom": 29, "magnetic_order": "ferromagnetic", "kind_of_order_is_decided_in_this_method": false}, "notes_on_the_results": {"notes": ["They are fitted to E = −Σ J e·e over pairs of unit vectors, so a positive J favours parallel spins. There are 7 couplings, out to 7.5 Å, which take in those of longer bonds. Of the couplings, 1 is too small to tell from none, and taken as none. The fit misses the energies by 0.00 meV per spin, where those energies span 1.2 meV per spin.", "All of one atom's couplings add up to: Cr +1.31 meV.", "In the model this order is stable against every small turn, so no spiral, canting or other order lies lower.", "The magnons are from linear spin-wave theory without anisotropy. Their stiffness is the geometric mean of three principal values that run from 0.22 to 3.7 meV Å².", "The remaining notes are on the crystal's structure and ground state.", "The lowest calculated mixture of competing phases rests on the fitted energy of Cr, with which that metal's compounds are usually off by 0.1 eV for each of its atoms, and seldom by over 0.3. Alloys and other metal-rich compounds of Cr are left out in r²SCAN+U, and one of them might lower the mixture.", "The magnetic order is undecided, since the lowest states are too close to rank with confidence.", "The gap depends on the order: in r²SCAN+U and on the same k-points, another state, with opposed spins and no net moment, has a gap that is 0.17 eV wider."]}, "run_times": {"this_property": ["r²SCAN+U single point, 14 runs (spin-polarised): from 7 s (14 atoms, 60 k-points) to 26 s (28 atoms, 36 k-points) on 4 vCPUs (AMD EPYC), summing to 3.9 min.", "r²SCAN+U single point, 6 runs (28 atoms, 30 k-points, spin-polarised): 7 to 14 s each on 16 vCPUs (AMD EPYC), summing to 64 s.", "UppASD, classical Heisenberg Monte Carlo temperature scan with the model's ground state and spin waves (1 spin and 13 couplings per cell, supercells of some thousands of spins): 23 s on 16 vCPUs (AMD EPYC).", "Together these used 39 vCPU-minutes."]}}